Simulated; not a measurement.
{"formula": "Y2CoPdO6", "space_group": "P2_1/c", "property": "Bader charges", "method": {"name": "r²SCAN+U (U = 2.3 eV on Co), with Bader's analysis of the density", "program": "our DFT code", "known_error": "In our tests on over 100 crystals, our DFT code's and VASP's mean charges of an element differed by 0.01 e in the median, and by about 0.3 e at most, in perchlorates, where our DFT code's match a calculation with all the electrons."}, "notes": ["A Bader charge is not an oxidation state: in a salt it's usually smaller, and in an alloy it also counts how the atoms share the space.", "Our own script averages the atoms' charges, and gives any maximum of the density on a bond between two like atoms of a non-metal or metalloid to those atoms.", "The remaining notes are on the crystal's structure and ground state.", "In our tests on oxides, the gap in r²SCAN with a U missed measured ones by 0.5 eV on average, and was about as often too wide as too narrow.", "r²SCAN+U can choose the wrong magnetic order, or give one to a crystal that really has none."], "values": {"mean_charges_e": {"Y": 2.25, "Co": 1.43, "Pd": 1.4, "O": -1.22}, "mean_basin_volumes_Å3": {"Y": 12.0, "Co": 8.4, "Pd": 10.8, "O": 11.8}}, "structure": {"cell": {"a": 5.271, "b": 5.704, "c": 9.243, "beta": 124.73}, "sites": [["Y", "4e", 0.2263, 0.0761, 0.7499], ["Co", "2a", 0, 0, 0], ["Pd", "2d", 0.5, 0, 0.5], ["O", "4e", 0.1296, 0.1893, 0.4418], ["O", "4e", 0.2563, 0.6976, 0.4392], ["O", "4e", 0.3711, 0.0459, 0.251]], "relaxed_in": "r²SCAN+U (U = 2.3 eV on Co)", "starting_structure": "a calculated one from the Alexandria database"}, "ground_state": {"method": "r²SCAN+U", "program": "our DFT code", "energy_above_hull_meV_per_atom": 21, "magnetic_order": "antiferromagnetic"}, "run_times": {"this_property": ["Our DFT code, r²SCAN+U single point with Bader charges (40 atoms, 96 k-points, spin-polarised): 3.1 min on 16 vCPUs (AMD EPYC)."]}}